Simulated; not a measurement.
{"subject": "A step of wet etching: the Mo–O bond of MoO₂(OH)–OMoO₂OH, attacked in water by H₃O⁺ (hydrolysis), with 4 further water molecules", "context": "The cluster is a free molecule that stands for one site of MoO₃, as on the metal in an oxidising bath, with no lattice to hold it. A metal starts with at most four neighbours here, fewer than it has in many solids, and so may react far more easily than its film. Its levels include its uptake of water, which is taken to be fast, so they aren't like for like with a nonmetal's. It can take up only the case's own few waters, which it shares with any second metal, so it may still have too few. The etchant is met in acid baths. Clusters and etchants are crossed systematically, so this needn't be a workable etch, and one step's rate isn't a film's etch rate.", "cluster_smiles": "[O]=[Mo](=[O])([OH])[O:2][Mo:1](=[O])(=[O])[OH]", "etchant_smiles": "[OH3+:3]", "numbered_atoms": "1 is the centre, 2 leaves it, and 3 or an atom like it attacks. Protons on N, O, S and halogens are free to move, so the names are of the starting forms.", "total_charge": 1, "method": {"search": "A learned potential (OrbMol-v2), with a correction for the solvent that we fitted to DFT, searched at random for the complexes, intermediates and saddles, with protons passing directly or by way of the other molecules. It kept only paths on which the named etchant breaks the named bond, though a water may bind the centre too, and which leave the cluster's other bonds whole. So an attack by another of the molecules, on another bond or on a capping group may be faster. It also left out structures with a further bridge to a metal, which can be much lower. Most of that search ran on a quicker network that we taught to copy the potential, which then refined the lowest. A second search tried more of the waters on each metal, and other ways of sharing them and their protons, at the minima and saddles of the likelier paths, and a third did so again at those that then seemed to decide the barrier. DFT converged those that seemed clearly lower, and ωB97M-V chose among them. B3LYP-D4 binds each of a metal's ligands about 10 kJ/mol more weakly than ωB97M-V. That, and its liking for H₃O⁺, were then allowed for in choosing those forms, the paths and the side wells. All structures are closed shells, so no path by way of radicals, or of the solid's own electrons and holes, was searched.", "structures_and_vibrations": "B3LYP-D4 in PySCF, in a C-PCM continuum of water with SMD's radii (but at least 2 Å for metals), then converged the lowest candidates, followed each saddle downhill to both its ends by relaxations in short steps, and gave the vibrations, by differences of its forces. Its basis is def2-SVP on H to F, and def2-TZVP on heavier atoms without the main groups' f functions, with diffuse functions on N, chalcogens and halogens. Every structure, vibration and energy here is from DFT or beyond. ", "energies": "Final energies are single points by PySCF, in the def2-TZVPD basis with density fitting, in SMD's continuum of water at 25 °C, with SMD18's radii for Br and I and at least 2 Å for each metal. Elements past Kr have def2's scalar-relativistic core potentials, and there is no other relativity, no spin–orbit coupling and no counterpoise correction. The second continuum is C-PCM, with 1.2 times the van der Waals radii (1.32 Å for H, and at least 2.4 Å for metals) and no surface tensions. The values in a vacuum are on the same structures. There most ions with two or more negative charges don't bind their last electrons, which only the basis holds in. CCSD(T) is a composite estimate of its basis limit in a vacuum, with ωB97M-V's solvation energy added: Hartree–Fock in quadruple zeta, MP2's correlation extrapolated from triple and quadruple zeta (both by PySCF), and Psi4's DLPNO-CCSD(T) less its local MP2 in triple zeta, with its normal cut-offs, but for a tight one on pairs and looser ones on triples. The bases are jun-cc-pV(n+d)Z for H, B to F and Al to Cl, cc-pwCVnZ for the d block, and aug-cc-pwCVnZ less its highest diffuse shell for the heavier p block, with core potentials from Cu on. The d block's outer cores and the heavier p block's d shells are correlated, and other cores are frozen. On 14 small reactions of ours, the local approximation was 0.014 eV (0.6% of their mean size) from canonical CCSD(T) on average, and at most 0.04 eV (3%), and bound every complex a little too weakly.", "charges_and_bond_orders": "Charges, Wiberg's bond orders (both in intrinsic atomic orbitals) and frontier levels are ωB97M-V's in SMD. Atoms are numbered by their lines in that point's own structure, and angles are in degrees.", "free_energies": "A free energy adds to each method's energy the zero-point and thermal terms of a rigid rotor and harmonic oscillator, with Grimme's free-rotor entropy for soft modes, at 1 mol/L. Each state is the lowest arrangement that was found for it, with no symmetry number or entropy of conformers, so values are for one bond. Changes of conformer and of hydrogen bonds, the moves of protons away from an intermediate's centre or within the reactants' and products' complexes, and a metal's uptake of water are all taken to be fast.", "barriers_and_rates": "The barrier is the largest rise in free energy along the path, from the separate reactants, their complex, or any intermediate that is reached before that rise's top. B3LYP-D4, with estimated thermal terms, judges which minima off the path are so reached. But where such a minimum seemed deep enough to raise the barrier, and its way in lay within about 30 kJ/mol of that top, ωB97M-V at 25 °C settles it for all methods. Every method's barrier is along the path that is lowest by ωB97M-V, which needn't be its own lowest. Rates are Eyring's, with no tunnelling or recrossing. The continuum is that of pure water at 25 °C at every temperature, which is a rough stand-in for a hot or concentrated bath, and its own entropy is counted in the energy. Bringing molecules together costs a gas's entropy here, so a barrier from the separate reactants probably grows too fast with temperature, by roughly 15 kJ/mol in 100 K, and these rates give no reliable activation energy."}, "known_errors": "These calculations missed their check against measurements, in every method. On 31 measured rates of molecules in water, ωB97M-V's barriers are 13 kJ/mol (17%) off on average, which is over a hundredfold in rate. It orders 49 of 53 clearly different pairs of molecules' rates rightly, but its differences are about as far off as the measured ones are large. Against 19 etch rates of Si, Ge and their compounds, each taken as one site's barrier, it's 27 kJ/mol (30%) off, and orders only 16 of 21 clear pairs rightly, so it doesn't predict selectivities. Its 22 activation energies are 30 kJ/mol (51%) too low on average. No molecule tested an oxidation, fluoride's attack on Si, or any bond of Si or Ge but Si–O, and nothing tested HfO₂, ZrO₂, a low-k film or any III–V compound but AlN. For metals, ωB97M-V's barriers are 15 kJ/mol (29%) too low on average for eight exchanges on dissolved Al and Ga. Against nine etch rates of metals' oxides they are 44 (54%) too low, and order only 8 of 14 clear pairs rightly. Water's own path also runs in such a bath, so a barrier above water's doesn't mean that this etchant slows the step. In our own tests, three new searches in place of the one, with an earlier and less thorough way of following them up, moved 102 barriers by 4 kJ/mol (6%) on average, 13 of them by over 10, and by at most 26. Converging and vibrating the structures again in a triple-zeta basis on every atom moved 21 smaller cases' barriers by 1.2 kJ/mol (1.4%) on average, and by at most 4. The forces leave out the grid's response. Adding it, on a finer grid, moved 34 structures' free energies by 0.3 kJ/mol on average (0.4% of a typical barrier), and by at most 3.", "separate_reactants": {"about": "The zero of every level is the cluster alone at 1 mol/L, and the etchant together with its waters at 1 mol/L, each in the continuum. Its metal has taken up no more water there, so the other levels include any that it then binds.", "cluster": {"centre": "Mo6", "centre's_charge": 1.97, "centre's_neighbours": [{"atoms": "Mo6–O5", "group": "O(Mo), which leaves", "length_ang": 1.88, "bond_order": 0.76, "charge": -0.8, "hydrogen_bonds_accepted": 0}, {"atoms": "Mo6–O7", "group": "O", "length_ang": 1.697, "bond_order": 1.72, "charge": -0.62, "hydrogen_bonds_accepted": 0, "angle_from_the_leaving_atom": 110}, {"atoms": "Mo6–O8", "group": "O", "length_ang": 1.695, "bond_order": 1.73, "charge": -0.61, "hydrogen_bonds_accepted": 0, "angle_from_the_leaving_atom": 108}, {"atoms": "Mo6–O9", "group": "OH", "length_ang": 1.867, "bond_order": 0.87, "charge": -0.77, "hydrogen_bonds_accepted": 0, "angle_from_the_leaving_atom": 111}], "highest_filled_eV": -11.493, "lowest_empty_eV": -0.696, "imaginary_modes_counted_as_real_per_cm": ["28i"]}, "etchant_with_its_waters": {"molecules": "H₃O⁺ + 4 H₂O", "highest_filled_eV": -11.973}}, "mechanism": "hydrolysis, in which the metal's uptake of water isn't counted as a step of its own", "lowest_path_found": [{"point": "the reactants' complex", "molecules": "Mo₂H₁₁O₁₁⁺ + H₂O", "free_energy_at_25_C_kJ_per_mol": {"ωB97M-V": 12.1, "PBE0-D3(BJ)": 34.5, "r²SCAN-D4": 13.6, "LC-ωPBE-D3(BJ)": 16.4, "ωB97M-V in C-PCM": -7.4}, "energy_without_thermal_terms_by_ωB97M-V_kJ_per_mol": -73.2, "centre": "Mo6", "centre's_charge": 1.87, "centre's_neighbours": [{"atoms": "Mo6–O5", "group": "O(Mo), which leaves", "length_ang": 1.827, "bond_order": 0.97, "charge": -0.76, "hydrogen_bonds_accepted": 0}, {"atoms": "Mo6–O7", "group": "O", "length_ang": 1.7, "bond_order": 1.76, "charge": -0.59, "hydrogen_bonds_accepted": 0, "angle_from_the_leaving_atom": 103}, {"atoms": "Mo6–O8", "group": "OH₂", "length_ang": 2.184, "bond_order": 0.31, "charge": -0.71, "hydrogen_bonds_accepted": 0, "angle_from_the_leaving_atom": 156}, {"atoms": "Mo6–O9", "group": "O", "length_ang": 1.706, "bond_order": 1.73, "charge": -0.61, "hydrogen_bonds_accepted": 0, "angle_from_the_leaving_atom": 104}, {"atoms": "Mo6–O11", "group": "OH₂", "length_ang": 2.222, "bond_order": 0.27, "charge": -0.74, "hydrogen_bonds_accepted": 0, "angle_from_the_leaving_atom": 84}, {"atoms": "Mo6–O13", "group": "OH₂", "length_ang": 2.418, "bond_order": 0.15, "charge": -0.7, "hydrogen_bonds_accepted": 1, "angle_from_the_leaving_atom": 83}]}, {"point": "saddle 1", "what": "Between the two ends of its descents, Mo6–O5 breaks.", "unstable_mode_per_cm": "56i", "that_mode_mostly_changes": ["O5–Mo6"], "free_energy_at_25_C_kJ_per_mol": {"ωB97M-V": 42.8, "PBE0-D3(BJ)": 65.5, "r²SCAN-D4": 48.4, "LC-ωPBE-D3(BJ)": 48.2, "ωB97M-V in C-PCM": 23.9}, "energy_without_thermal_terms_by_ωB97M-V_kJ_per_mol": -36.2, "centre": "Mo6", "centre's_charge": 1.92, "centre's_neighbours": [{"atoms": "Mo6–O5", "group": "O(Mo), which leaves", "length_ang": 3.041, "bond_order": 0.04, "charge": -0.58, "hydrogen_bonds_accepted": 0}, {"atoms": "Mo6–O7", "group": "OH", "length_ang": 1.934, "bond_order": 0.68, "charge": -0.79, "hydrogen_bonds_accepted": 1, "angle_from_the_leaving_atom": 77}, {"atoms": "Mo6–O8", "group": "O", "length_ang": 1.698, "bond_order": 1.75, "charge": -0.6, "hydrogen_bonds_accepted": 0, "angle_from_the_leaving_atom": 77}, {"atoms": "Mo6–O9", "group": "O", "length_ang": 1.693, "bond_order": 1.77, "charge": -0.59, "hydrogen_bonds_accepted": 0, "angle_from_the_leaving_atom": 172}, {"atoms": "Mo6–O10", "group": "OH₂", "length_ang": 2.501, "bond_order": 0.13, "charge": -0.72, "hydrogen_bonds_accepted": 1, "angle_from_the_leaving_atom": 90}, {"atoms": "Mo6–O12", "group": "OH", "length_ang": 1.893, "bond_order": 0.8, "charge": -0.8, "hydrogen_bonds_accepted": 0, "angle_from_the_leaving_atom": 65}]}, {"point": "the products' complex", "molecules": "MoH₇O₆⁺ + MoH₂O₄ + 2 H₂O", "free_energy_at_25_C_kJ_per_mol": {"ωB97M-V": 24.6, "PBE0-D3(BJ)": 36.7, "r²SCAN-D4": 26.8, "LC-ωPBE-D3(BJ)": 26.9, "ωB97M-V in C-PCM": 18.1}, "energy_without_thermal_terms_by_ωB97M-V_kJ_per_mol": -53.5, "centre": "Mo6", "centre's_charge": 1.89, "centre's_neighbours": [{"atoms": "Mo6–O5", "group": "O(Mo), which leaves", "length_ang": 6.597, "bond_order": 0, "charge": -0.61, "hydrogen_bonds_accepted": 0}, {"atoms": "Mo6–O7", "group": "OH", "length_ang": 1.892, "bond_order": 0.84, "charge": -0.77, "hydrogen_bonds_accepted": 0}, {"atoms": "Mo6–O8", "group": "OH₂", "length_ang": 2.274, "bond_order": 0.22, "charge": -0.75, "hydrogen_bonds_accepted": 0}, {"atoms": "Mo6–O9", "group": "O", "length_ang": 1.697, "bond_order": 1.78, "charge": -0.57, "hydrogen_bonds_accepted": 0}, {"atoms": "Mo6–O10", "group": "OH₂", "length_ang": 2.279, "bond_order": 0.22, "charge": -0.74, "hydrogen_bonds_accepted": 0}, {"atoms": "Mo6–O12", "group": "O", "length_ang": 1.698, "bond_order": 1.78, "charge": -0.57, "hydrogen_bonds_accepted": 0}, {"atoms": "Mo6–O13", "group": "OH₂", "length_ang": 2.129, "bond_order": 0.36, "charge": -0.71, "hydrogen_bonds_accepted": 0}]}], "barrier": {"at_25_C_kJ_per_mol": {"ωB97M-V": 42.8, "PBE0-D3(BJ)": 65.5, "r²SCAN-D4": 48.4, "LC-ωPBE-D3(BJ)": 48.2, "ωB97M-V in C-PCM": 31.3}, "range_over_the_methods_kJ_per_mol": 34.2, "that_range_as_percent_of_ωB97M-V's_barrier": 80, "by_ωB97M-V_it_runs": "from the separate reactants to saddle 1", "its_parts_by_ωB97M-V_kJ_per_mol": {"energy_in_a_vacuum": -4.8, "the_continuum": -31.5, "zero_point_energy": 15.7, "thermal_enthalpy": -3.8, "minus_T_times_entropy": 67.2}, "the_same_rise_by_the_structures'_B3LYP-D4_kJ_per_mol": 63.5}, "rates": [{"celsius": 25, "barrier_by_ωB97M-V_kJ_per_mol": 42.8, "log10_of_the_rate_per_second_with_1_mol_per_L_of_etchant": {"ωB97M-V": 5.3, "PBE0-D3(BJ)": 1.3, "r²SCAN-D4": 4.3, "LC-ωPBE-D3(BJ)": 4.4, "ωB97M-V in C-PCM": 7.3}}, {"celsius": 80, "barrier_by_ωB97M-V_kJ_per_mol": 54.8, "log10_of_the_rate_per_second_with_1_mol_per_L_of_etchant": {"ωB97M-V": 4.8, "PBE0-D3(BJ)": 1.4, "r²SCAN-D4": 3.9, "LC-ωPBE-D3(BJ)": 4.0, "ωB97M-V in C-PCM": 7.6}}, {"celsius": 160, "barrier_by_ωB97M-V_kJ_per_mol": 72.0, "log10_of_the_rate_per_second_with_1_mol_per_L_of_etchant": {"ωB97M-V": 4.3, "PBE0-D3(BJ)": 1.5, "r²SCAN-D4": 3.6, "LC-ωPBE-D3(BJ)": 3.6, "ωB97M-V in C-PCM": 6.5}}], "net_reaction": {"about": "That bond's reaction with the neutral reagent, between separate molecules in the continuum with no explicit water, each at 1 mol/L but for water, which is pure. Against eight measured equilibria, ωB97M-V's net reactions are 28 kJ/mol (109%) too favourable for the four in which HF replaces a borate's OH, and 6 (47%) off on average for the rest.", "smiles": "O + [O]=[Mo](=[O])([OH])[O][Mo](=[O])(=[O])[OH] >> [O]=[Mo](=[O])([OH])[OH] + [O]=[Mo](=[O])([OH])[OH]", "free_energy_at_25_C_kJ_per_mol": {"ωB97M-V": 1.7, "PBE0-D3(BJ)": 5.8, "r²SCAN-D4": 2.4, "LC-ωPBE-D3(BJ)": 6.6, "CCSD(T)": 15.6, "ωB97M-V in C-PCM": -2.0}, "energy_without_thermal_terms_by_ωB97M-V_kJ_per_mol": 19.5}, "starts_in_the_search": 10674, "series": ["MO₂(OH)–OMO₂OH, in which what changes is the element M", "MoO₂(OH)–OMoO₂OH with each etchant"], "structures_ang": {"the separate cluster": ["O 0.013 0.832 -2.370", "Mo 0.244 -0.690 -1.662", "O 1.974 -1.318 -1.981", "O -0.847 -1.778 -2.377", "O -0.124 -0.597 0.179", "Mo -0.273 0.577 1.640", "O 0.750 1.913 1.423", "O 0.221 -0.248 3.037", "O -2.016 1.222 1.820", "H 2.702 -0.685 -2.125", "H -2.645 0.774 2.417"], "the reactants' complex": ["O -1.341 -0.846 -3.404", "Mo -1.598 0.508 -2.402", "O -3.264 0.828 -2.487", "O -0.989 1.932 -3.536", "O -1.551 -0.446 -0.693", "Mo -1.170 -1.220 0.918", "O -1.499 -2.866 0.652", "O 0.016 -1.636 2.705", "O -2.428 -0.686 1.939", "O 0.831 0.341 -2.003", "O 0.901 -1.315 0.118", "O -1.151 2.151 -0.858", "O -0.214 0.945 1.414", "O 2.576 -1.134 2.250", "H -0.077 1.891 -3.868", "H 2.935 -0.290 2.572", "H -0.592 2.879 -1.172", "H 1.319 0.014 -2.778", "H -0.323 -1.208 3.509", "H 1.011 -0.711 -0.661", "H 1.671 -1.189 0.721", "H -0.772 1.837 -0.002", "H 1.240 1.194 -1.778", "H -0.540 1.330 2.244", "H 1.001 -1.468 2.679", "H 0.757 0.968 1.474", "H 3.252 -1.803 2.446"], "saddle 1": ["O 0.215 -0.203 -1.986", "Mo -1.440 -0.967 -0.860", "O -2.187 -1.697 -2.195", "O -2.918 -0.938 0.317", "O -0.374 -2.138 -0.232", "Mo 2.489 -1.847 0.748", "O 2.489 -0.814 -0.887", "O 2.477 -3.408 0.079", "O 3.986 -1.687 1.523", "O 2.008 0.507 1.446", "O -1.866 2.892 0.187", "O 1.193 -1.970 2.123", "O -0.627 0.510 0.644", "O -2.150 1.020 -1.723", "H -2.746 -0.709 1.247", "H 3.049 -0.018 -0.901", "H 2.020 0.629 2.410", "H -0.970 1.434 0.627", "H -1.382 3.709 -0.018", "H 1.121 -0.393 -1.585", "H -2.616 3.163 0.741", "H 0.172 0.735 -2.240", "H 0.332 -2.328 1.839", "H 2.583 1.203 1.085", "H 0.335 0.545 0.862", "H -2.167 1.800 -1.109", "H -3.024 0.968 -2.143"], "the products' complex": ["O 0.761 -0.605 2.320", "Mo 0.270 0.993 2.694", "O -1.562 1.107 2.262", "O 1.263 2.197 1.716", "O 0.550 1.295 4.338", "Mo -1.349 -1.328 -1.409", "O -2.926 -0.504 -2.052", "O -0.823 0.811 -0.848", "O -0.318 -1.319 -2.757", "O -2.237 -1.039 0.669", "O 2.734 -0.937 -1.198", "O -1.887 -2.932 -1.262", "O 0.372 -1.582 -0.181", "O 1.748 1.560 -0.763", "H 1.523 1.969 0.761", "H -2.853 0.305 -2.588", "H -2.047 -0.232 1.204", "H 0.400 -1.249 0.750", "H -2.168 -1.795 1.274", "H 0.124 1.113 -0.882", "H 2.884 -1.202 -2.120", "H 3.500 -1.269 -0.702", "H -2.204 1.514 2.872", "H -1.366 1.530 -1.205", "H 1.262 -1.376 -0.589", "H 2.252 0.730 -0.949", "H 2.097 2.244 -1.355"]}, "run_times": ["search by a learned potential (OrbMol-v2) plus a model of solvation (27 atoms): 470 s on 32 vCPUs (AMD EPYC).", "convergence of saddles, with the descents to their ends, by B3LYP-D4 in C-PCM water, in PySCF, 2 runs (27 atoms): 769 to 1,012 s each on 16 vCPUs (AMD EPYC, Intel Xeon).", "relaxation of the lowest candidates by B3LYP-D4 in C-PCM water, in PySCF, 5 runs (27 atoms): 257 to 860 s each on 16 vCPUs (AMD EPYC, Intel Xeon).", "search by a learned potential (OrbMol-v2) plus a model of solvation, 5 runs (11 to 27 atoms): 103 to 974 s each on 16 vCPUs (AMD EPYC, Intel Xeon).", "vibrations by B3LYP-D4 in C-PCM water, in PySCF, 3 runs (27 atoms): 882 to 1,208 s each on 32 vCPUs (AMD EPYC).", "def2-TZVPD single points in PySCF, in four functionals in SMD water, and in ωB97M-V also in C-PCM and a vacuum, 7 runs (27 atoms): 925 to 1,578 s each on 8 vCPUs (AMD EPYC, Intel Xeon).", "relaxation of the lowest candidates by B3LYP-D4 in C-PCM water, in PySCF (11 atoms): 548 s on 8 vCPUs (Intel Xeon).", "vibrations by B3LYP-D4 in C-PCM water, in PySCF (11 atoms): 165 s on 16 vCPUs (AMD EPYC).", "relaxation of the lowest candidates by B3LYP-D4 in C-PCM water, in PySCF, 3 runs (3 to 16 atoms): 17 to 140 s each on 4 vCPUs (AMD EPYC).", "vibrations by B3LYP-D4 in C-PCM water, in PySCF, 3 runs (3 to 16 atoms): 7 to 362 s each on 4 vCPUs (AMD EPYC).", "search by a learned potential (OrbMol-v2) plus a model of solvation, 2 runs (3 to 7 atoms): 10 to 157 s each on 4 vCPUs (AMD EPYC).", "def2-TZVPD single points in PySCF, in four functionals in SMD water, and in ωB97M-V also in C-PCM and a vacuum, 4 runs (3 to 16 atoms): 18 to 608 s each on 4 vCPUs (AMD EPYC, Intel Xeon)."]}